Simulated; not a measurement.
{"formula": "TmZn", "space_group": "Pm-3m", "property": "relaxed structure and ground state", "method": {"name": "HSEsol", "program": "our DFT code", "in_general": "The crystal is relaxed with density functional theory in our DFT code, a plane-wave PAW code, using HSEsol, a hybrid of PBEsol with a quarter of exact exchange at short range, with spin. DFT starts from a learned potential's guess (PET-MAD or PET-OMat) where that lies near the starting structure, and from the starting structure too where the guess goes far. A few collinear magnetic orders are tried wherever a moment survives, and the relaxation keeps the starting symmetry unless such an order lowers it. All this is at 0 K, for perfectly ordered crystals, without zero-point energy, spin–orbit coupling, a Hubbard U or long-range dispersion forces. Here r²SCAN relaxes each crystal first and searches its magnetic orders. HSEsol then relaxes it again on a coarser k-mesh, and its energy is corrected to the usual mesh by the change that r²SCAN shows between the two. In HSE06, where we tested it, that leaves an error of about 2 meV per atom in an insulator, and up to 20 in a metal. Where both functionals give a crystal no moments and a gap of over 0.15 eV, and r²SCAN shows that the coarser mesh displaces its structure, that is corrected in the same way.", "caveats": ["Holding 4f in the core can leave false steps in formation energy against La and Lu, which keep it in the valence. We haven't measured them in HSEsol. A frozen 4f shell overstates the lanthanides' contraction. In our r²SCAN tests against measured cells, insulators' volumes were typically 2% too large with Pr or Nd and 1 to 2% too small with Dy to Tm, against 0.5% too large with Y, La or Lu.", "HSEsol keeps HSE06's screening length, which HSE06's authors chose partly by its agreement with 13 solids' measured band gaps.", "Our PAW files hold the 4f electrons of Tm in the core, as those of a trivalent ion, so its 4f moments and levels are left out unless a method treats that shell by name."]}, "notes": ["Tm is calculated as trivalent, with its 4f electrons held in the core, so their moment and levels are left out. Its PAW file is pslibrary's, regenerated by Quantum ESPRESSO 7.5's atomic code with an added f projector that was set by agreement with VASP.", "Holding 4f in the core can leave false steps in formation energy against La and Lu, which keep it in the valence. We haven't measured them in HSEsol. A frozen 4f shell overstates the lanthanides' contraction. In our r²SCAN tests against measured cells, insulators' volumes were typically 2% too large with Pr or Nd and 1 to 2% too small with Dy to Tm, against 0.5% too large with Y, La or Lu.", "HSEsol began from r²SCAN's result, and ran on a coarser k-mesh. Its energy is corrected to the usual mesh by the change that r²SCAN shows between the two, which in a metal leaves it uncertain by 5 to 20 meV per atom."], "values": {"volume_Å3_per_atom": 21.11, "density_g_per_cm3": 9.22, "formation_energy_eV_per_atom": -0.376, "band_gap_eV": 0.0, "magnetic_order_without_4f_moments": "none"}, "structure": {"cell": {"a": 3.482}, "sites": [["Tm", "1a", 0, 0, 0], ["Zn", "1b", 0.5, 0.5, 0.5]], "relaxed_in": "HSEsol", "starting_structure": "a measured one from the Crystallography Open Database", "before_relaxation": {"space_group": "Pm-3m", "cell": {"a": 3.514}, "sites": [["Tm", "1a", 0, 0, 0], ["Zn", "1b", 0.5, 0.5, 0.5]]}}, "measured": ["Measured at an unlisted temperature: a = 3.514 Å (Sov. J. Contemp. Phys. 25, 24, 1990; COD 1539463). The relaxed volume is 2.7% smaller."], "notes_on_the_results": {"notes": ["Relaxed TmZn: space group Pm-3m, 2 atoms in the primitive cell, 21.11 Å³ per atom, 9.22 g/cm³", "Neighbours: Tm has 8 Zn at 3.02 Å and 6 Tm at 3.48 Å. Zn has 8 Tm at 3.02 Å [cube]. The shortest Zn–Zn distance is 3.48 Å.", "Formation energy: −0.376 eV per atom, from hcp Tm (space group P6_3/mmc, with weak ferromagnetic 5d moments in HSEsol) and hcp Zn (space group P6_3/mmc).", "Magnetism: no moments. Tm's 4f moment is left out, since its 4f electrons are held in the core. No lower state with moments came from a search in r²SCAN.", "r²SCAN had relaxed the crystal to 21.23 Å³ per atom.", "Band gap (HSEsol): none, so it is a metal."]}, "run_times": {"this_calculation": ["The learned potential PET-OMat, first guess at the structure, which DFT may not use (2 atoms): 7 s on 4 vCPUs (Intel Xeon).", "Our DFT code, r²SCAN single point, 15 runs: from 2 s (2 atoms, 11×11×11 k-mesh) to 26 s (4 atoms, 864 k-points, spin-polarised, light settings) on 4 vCPUs, summing to 2.5 min.", "Our DFT code, r²SCAN relaxation, 2 runs (2 atoms): 20 s (2,000 k-points, 6 steps) and 22 s (5,324 k-points, 4 steps) on 4 vCPUs (Intel Xeon).", "Our DFT code, HSEsol relaxation (2 atoms, 11×11×11 k-mesh, 4 steps): 3.4 min on 16 vCPUs (AMD EPYC).", "Together these used 68 vCPU-minutes."]}}